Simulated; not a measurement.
{"formula": "NaNiAl3Cl12", "space_group": "P2_1/c", "property": "electric field gradients and quadrupole couplings", "method": {"name": "r²SCAN+U+rVV10 (U = 2.4 eV on Ni)", "program": "our DFT code", "known_error": "In our tests on 74 crystals, none a known magnet or with a U, 83 quadrupole couplings lay typically 10% from the measured ones, but small ones can be far off, and in four salts with nearly degenerate d orbitals Fe's Mössbauer splittings were mostly 1.6 to 3 times too large."}, "notes": ["The gradients are for atoms at rest. Vzz is the tensor's principal value of largest size. A coupling is the size of eQVzz/h, for the isotope's tabulated quadrupole moment Q (Stone, IAEA, INDC(NDS)-0833, 2021). A site's number counts its element's sites in the structure's order.", "The gradient at Ni is less sure than the known error says. In our repeats of gradients over 0.3 × 10²¹ V/m² that passed our other checks, our DFT code's and VASP's sizes differed by over a quarter at 17 of 48 sites of Ni and 12 of 44 of Ir, against 4% of all others.", "The gradients are those of the magnetic state, whose order, uneven filling of the orbitals or slight distortion can give a site a gradient or an asymmetry that the structure's symmetry forbids. Where it makes a site's atoms differ, the largest is given. An NQR line leaves out the hyperfine field of that order, which would split it.", "The remaining notes are on the crystal's structure and ground state.", "In our tests on five chlorides and bromides, the gap in r²SCAN with a U was up to 1.5 eV too narrow.", "r²SCAN+U+rVV10 can choose the wrong magnetic order, or give one to a crystal that really has none."], "caution": "Some of these results are doubtful; see the notes after them.", "values": {"sites": {"Na": {"Vzz_1e21_V_per_m2": -0.39, "asymmetry": 0.48, "isotope": "23Na", "quadrupole_coupling_size_MHz": 0.971, "highest_NQR_line_MHz": 0.504}, "Ni": {"Vzz_1e21_V_per_m2": -1.23, "asymmetry": 0.85, "isotope": "61Ni", "quadrupole_coupling_size_MHz": 4.83, "highest_NQR_line_MHz": 2.69}, "Al1": {"Vzz_1e21_V_per_m2": 1.59, "asymmetry": 0.44, "isotope": "27Al", "quadrupole_coupling_size_MHz": 5.64, "highest_NQR_line_MHz": 1.63}, "Al2": {"Vzz_1e21_V_per_m2": 1.59, "asymmetry": 0.4, "isotope": "27Al", "quadrupole_coupling_size_MHz": 5.63, "highest_NQR_line_MHz": 1.64}, "Al3": {"Vzz_1e21_V_per_m2": 1.63, "asymmetry": 0.21, "isotope": "27Al", "quadrupole_coupling_size_MHz": 5.79, "highest_NQR_line_MHz": 1.72}, "Cl1": {"Vzz_1e21_V_per_m2": 12.4, "asymmetry": 0.19, "Vzz_axis": "towards a neighbouring Al", "isotope": "35Cl", "quadrupole_coupling_size_MHz": 24.6, "highest_NQR_line_MHz": 12.4}, "Cl2": {"Vzz_1e21_V_per_m2": 12.2, "asymmetry": 0.11, "Vzz_axis": "towards a neighbouring Al", "isotope": "35Cl", "quadrupole_coupling_size_MHz": 24.2, "highest_NQR_line_MHz": 12.1}, "Cl3": {"Vzz_1e21_V_per_m2": 12.2, "asymmetry": 0.2, "Vzz_axis": "towards a neighbouring Al", "isotope": "35Cl", "quadrupole_coupling_size_MHz": 24.2, "highest_NQR_line_MHz": 12.2}, "Cl4": {"Vzz_1e21_V_per_m2": -10.9, "asymmetry": 0.6, "Vzz_axis": "at 90° to its shortest bond (to Al)", "isotope": "35Cl", "quadrupole_coupling_size_MHz": 21.5, "highest_NQR_line_MHz": 11.4}, "Cl5": {"Vzz_1e21_V_per_m2": -10.6, "asymmetry": 0.61, "Vzz_axis": "at 89° to its shortest bond (to Al)", "isotope": "35Cl", "quadrupole_coupling_size_MHz": 21.0, "highest_NQR_line_MHz": 11.1}, "Cl6": {"Vzz_1e21_V_per_m2": -11.1, "asymmetry": 0.47, "Vzz_axis": "at 90° to its shortest bond (to Al)", "isotope": "35Cl", "quadrupole_coupling_size_MHz": 21.8, "highest_NQR_line_MHz": 11.3}, "Cl7": {"Vzz_1e21_V_per_m2": 11.7, "asymmetry": 0.25, "Vzz_axis": "towards a neighbouring Al", "isotope": "35Cl", "quadrupole_coupling_size_MHz": 23.2, "highest_NQR_line_MHz": 11.7}, "Cl8": {"Vzz_1e21_V_per_m2": -11.1, "asymmetry": 0.5, "Vzz_axis": "at 89° to its shortest bond (to Al)", "isotope": "35Cl", "quadrupole_coupling_size_MHz": 21.9, "highest_NQR_line_MHz": 11.4}, "Cl9": {"Vzz_1e21_V_per_m2": 11.8, "asymmetry": 0.22, "Vzz_axis": "towards a neighbouring Al", "isotope": "35Cl", "quadrupole_coupling_size_MHz": 23.3, "highest_NQR_line_MHz": 11.7}, "Cl10": {"Vzz_1e21_V_per_m2": -10.8, "asymmetry": 0.5, "Vzz_axis": "at 89° to its shortest bond (to Al)", "isotope": "35Cl", "quadrupole_coupling_size_MHz": 21.3, "highest_NQR_line_MHz": 11.1}, "Cl11": {"Vzz_1e21_V_per_m2": 11.5, "asymmetry": 0.21, "Vzz_axis": "towards a neighbouring Al", "isotope": "35Cl", "quadrupole_coupling_size_MHz": 22.7, "highest_NQR_line_MHz": 11.4}, "Cl12": {"Vzz_1e21_V_per_m2": -11.3, "asymmetry": 0.55, "Vzz_axis": "at 89° to its shortest bond (to Al)", "isotope": "35Cl", "quadrupole_coupling_size_MHz": 22.3, "highest_NQR_line_MHz": 11.7}}}, "structure": {"cell": {"a": 13.293, "b": 11.832, "c": 11.832, "beta": 104.52}, "sites": [["Na", "4e", 0.2078, 0.2039, 0.4779], ["Ni", "4e", 0.2879, 0.7397, 0.7343], ["Al", "4e", 0.1085, 0.5754, 0.1715], ["Al", "4e", 0.2186, 0.0149, 0.1638], ["Al", "4e", 0.4757, 0.241, 0.6154], ["Cl", "4e", 0.0305, 0.1497, 0.3044], ["Cl", "4e", 0.0895, 0.0981, 0.6255], ["Cl", "4e", 0.1187, 0.0885, 0.0129], ["Cl", "4e", 0.143, 0.6153, 0.743], ["Cl", "4e", 0.1804, 0.6726, 0.0564], ["Cl", "4e", 0.2279, 0.6053, 0.3322], ["Cl", "4e", 0.2907, 0.1397, 0.2867], ["Cl", "4e", 0.3412, 0.5899, 0.6257], ["Cl", "4e", 0.373, 0.1129, 0.6451], ["Cl", "4e", 0.387, 0.663, 0.9203], ["Cl", "4e", 0.3943, 0.1503, 0.9811], ["Cl", "4e", 0.4465, 0.663, 0.2304]], "relaxed_in": "r²SCAN+U+rVV10 (U = 2.4 eV on Ni)", "starting_structure": "a calculated one from the Materials Project"}, "ground_state": {"method": "r²SCAN+U+rVV10", "program": "our DFT code", "energy_above_hull_meV_per_atom": 26, "magnetic_order": "ferromagnetic", "kind_of_order_is_decided_in_this_method": false}, "notes_on_the_results": {"notes": ["By Löwdin's projections, Cl1's p orbital along the axis of Vzz holds 1.69 electrons, and the two across it 1.91 each on average; Cl2's p orbital along the axis of Vzz holds 1.69 electrons, and the two across it 1.90 each on average; Cl3's p orbital along the axis of Vzz holds 1.69 electrons, and the two across it 1.90 each on average. These counts move charge from anions to cations, so they compare only between sites with like neighbours, and to about 0.03 electron. In our tests such counts followed large changes of a gradient, but not always those of about 10%.", "Where the asymmetry is near 1, Vzz's sign and axis say little.", "The remaining notes are on the crystal's structure and ground state.", "The magnetic order is undecided, since the lowest states are too close to rank with confidence."]}, "run_times": {"this_property": ["Our DFT code, r²SCAN+U+rVV10 single point with electric field gradients (68 atoms, 24 k-points, spin-polarised): 4.9 min on 16 vCPUs (AMD EPYC).", "Our DFT code, r²SCAN+U+rVV10 single point (68 atoms, 24 k-points, spin-polarised): 8.9 min on 16 vCPUs (AMD EPYC).", "Together these used 3.7 vCPU-hours."]}}